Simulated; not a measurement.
{"formula": "LaNiAs2", "space_group": "I-4m2", "property": "optical response and colour of a metal", "method": {"name": "r²SCAN", "program": "dft", "known_error": "In our tests on 21 metals, its reflectance near 633 nm missed the measured one by 4 percentage points in the median, but by 19 to 28 in copper, TiN and AuAl₂, and in an earlier test by 38 in VN."}, "notes": ["The spectrum is that of independent particles, without local fields or spin–orbit coupling. The free electrons' damping isn't calculated, but taken as 0.1 eV. The transitions between bands are smeared by 0.1 eV, and their lifetimes, which would smooth peaks and dips, are left out.", "A reflectance is a flat surface's at normal incidence, and the colour is that of its mirror reflection in daylight. They and ε are means over polarisations. The film is free-standing and has that mean ε, and the sunlight is AM1.5G. The sphere is far smaller than the wavelength, and a value for a range is a mean over photon energy. The dip is the lowest clear local minimum from 390 to 750 nm, and its place is only rough.", "r²SCAN misplaces the f levels of La, so the transitions from or to them are unreliable.", "The lowest plasmon is taken as the first energy at which ε₁ rises through zero with an ε₂ under 2, or under 5 if that zero is sharp. The strongest peak of energy loss can lie far higher. Over 8 eV ε₁ often grazes zero, so the plasmon can be many eV wide, and another zero could have counted. Its energy hasn't been tested against measurement."], "caution": "The crystal's structure or ground state is in some doubt; see the notes after the results.", "structure": {"cell": {"a": 4.135, "c": 9.599}, "sites": [["La", "2a", 0, 0, 0], ["Ni", "2c", 0, 0.5, 0.25], ["As", "4e", 0, 0, 0.3648]], "relaxed_in": "r²SCAN", "starting_structure": "a calculated one from the Alexandria database"}, "values": {"unscreened_plasma_energy_of_free_electrons_eV": 3.97, "polarisation_of_plasmon_and_onset": "none, as they are those of the mean ε", "lowest_plasmon_eV": 15.39, "interband_onset_eV": null, "reflectance_percent": {"450 nm": 38, "550 nm": 47, "633 nm": 44, "650 nm": 45}, "permittivity_at_633_nm": {"ε1": 3.8, "ε2": 15}, "dip_in_reflectance": {"wavelength_nm": 430, "reflectance_percent": 37}, "interband_ε2": {"0.5 eV": 32, "0.75 eV": 23, "1 eV": 14, "1.25 eV": 16, "1.5 eV": 16, "2 eV": 15, "3 eV": 9.9, "5 eV": 8.9}, "colour_CIELAB": {"L*": 74, "a*": -5, "b*": 7, "C*": 8}, "sunlight_absorbed_by_an_opaque_piece_percent": 52, "daylight_through_a_10_nm_film_percent": 29, "width_of_hyperbolic_range_eV": 0.0, "absorption_of_a_small_sphere_in_water_um2_per_um3": {"400 to 700 nm": 16, "700 to 1350 nm": 7.8}, "mean_interband_ε2_from_800_to_2500_nm": 19}, "ground_state": {"method": "r²SCAN", "program": "dft", "energy_above_hull_meV_per_atom": 42, "magnetic_order": "none"}, "notes_on_the_results": {"notes": ["The free electrons' plasma energy is 3.97 eV (3.9 across c and 4.0 along c). The mean ε₁ first rises through zero at 1.03 eV, but with an ε₂ of 15 that is too damped to count as a plasmon. The lowest zero that is sharp, or has little loss, is the plasmon at 15.39 eV.", "Up to 8 eV, the mean ε₂ of the transitions between bands has local peaks of 33 at 0.6 eV and 11 at 3.3 eV. It is already over 1 at 0.3 eV, the lowest energy that is looked at, so no onset is given. A clear window, in which it stays under 1 just above the plasmon, is looked for only where the plasmon lies under 5 eV.", "At 633 nm, by axis, ε is 5.4 + 11i across c and 0.73 + 24i along c. Depending on the polarisation, it reflects 38% across c and 56% along c, a contrast of 18 points.", "The absorption of a small sphere of it in water has no strong, clear peak between 0.5 and 5 eV, but rises to 43 μm² per μm³ by 5 eV. The sphere's plasmon needs ε₁ near −3.5 and a small ε₂.", "From 2.09 eV to 3.50 eV, ε₁ is negative for one polarisation and positive for another, and that is the widest of several such stretches. But to count as hyperbolic it has to be larger in size than ε₂ in both, and no such range is 0.05 eV wide. Within that stretch it comes nearest at 2.65 eV, where ε is 3.2 + 9.1i across c and −4.4 + 12i along c.", "The remaining notes are on the crystal's structure and ground state.", "Learned potentials relaxed some other structures of this formula and put them higher, and DFT didn't calculate them, so one may still be lower."]}, "run_times": {"this_property": ["r²SCAN single point with independent-particle optics (4 atoms, 864 k-points, 72 bands, k·p interpolation between the k-points): 61 s on 4 vCPUs (AMD EPYC)."]}}